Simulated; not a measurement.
{"material": "amorphous In₄₆Sn₂₉Si₂₅ oxide", "family": "amorphous oxide semiconductors", "design": {"base": "In", "second": "Sn", "second_percent": 29, "third": "Si", "third_percent": 25, "fourth": null, "fourth_percent": 0}, "nominal_atomic_percent": {"In": 16.61, "O": 63.9, "Si": 9.03, "Sn": 10.47}, "method": "One cell of this glass, which learned potentials quenched from the melt and DFT then relaxed. One cell's values scatter about the glass's. Springs kept the hot anions from pairing. So fast a quench leaves more disorder than a real glass has, and the composition may really crystallise or unmix. VASP then calculated the cells in r²SCAN+rVV10 at one k-point, without spin. A cell counts as relaxed if no force is over 0.15 eV/Å. A learned potential proposes how the ions follow a strain or a field, and directions in which it slides are pinned. That can leave one cell's modulus a fifth too high. The moduli are Voigt's averages, an upper bound. Neighbours are counted within 1.32 times the cation's usual distance to its three nearest anions, and their means are over the cations. The mean bond length averages each kind of bond's median. The formation energy is from the elements' crystals and molecules, whose runs had their own cutoff and k-meshes, with no correction. The electrons' responses are plain r²SCAN's. ε∞ is from our DFT code, by perturbation theory on a 3×3×3 mesh, with the cells as VASP had relaxed them. The ions' part of κ is VASP's, with Born charges from a finite field at one k-point. The spectrum is VASP's, of independent electrons on a 3×3×3 mesh, with the empty bands raised by HSE06's shift. Tauc's line is fitted where α is 30,000 to 200,000 per cm, and no gap is given where it ends well below the cells' lowest transitions. The index is at 633 nm, from our DFT code's ε∞, with that spectrum's dispersion.", "check_against_measurements": {"summary": "Against measurements on dense films and bulk glasses of oxides and oxynitrides, this method's mean error, and its root-mean-square error in a change, were: density 1% low and 5% (45 cases); Young's modulus 18% low and 21% (29 cases); index 1% high and 3% (34 cases); dielectric constant κ 3% low and 37% (76 cases); Tauc gap 13% low and 23% (31 cases, and 1 with no value). Over amorphous materials of all sorts, they were 1% high and 2% for 50 bond lengths, and 1% high and 13% for 53 coordination numbers. No formation energy or thermal conductivity was compared. Those cases had ε∞ from VASP's finite field at one k-point, so the index and κ with our DFT code's ε∞ haven't been compared with measurements.", "properties": {"density": {"bar": "met", "least_change_taken_as_resolved": "12%"}, "Young's modulus": {"bar": "missed, with an error in a change of 21% (23% among films), against a bar of 11% and 64% for predicting no change", "least_change_taken_as_resolved": "26%"}, "refractive index": {"bar": "missed, with an error in a change of 4.1% among films, against a bar of 3.5% and 19% for predicting no change", "least_change_taken_as_resolved": "7%"}, "dielectric constant κ": {"bar": "missed, with an error in a change of 37% (45% among films), against a bar of 15% and 90% for predicting no change", "least_change_taken_as_resolved": "57%"}, "mean bond length": {"bar": "missed, with an error in a change of 2.7% among films, against a bar of 2% and 22% for predicting no change", "least_change_taken_as_resolved": "4%"}, "mean coordination number": {"bar": "missed, with an error in a change of 13% (15% among films), against a bar of 10% and 69% for predicting no change", "least_change_taken_as_resolved": "17%"}}}, "atoms_in_the_cell": {"In": 18, "O": 65, "Si": 9, "Sn": 10}, "density_g_per_cm3": 5.887, "youngs_modulus_gpa": 95.966, "mean_coordination": 5.378, "mean_bond_length_angstrom": 2.044, "formation_energy_ev_per_atom": -2.064, "static_dielectric_constant": 13.438, "refractive_index": 2.008, "bulk_modulus_gpa": 106.102, "shear_modulus_gpa": 35.563, "electronic_dielectric_constant": 3.875, "hse06_gap_between_levels_at_gamma_ev": 2.614, "failures": [], "structure_from_the_learned_potential": {"cubic_cell_side_angstrom": 10.892, "positions_angstrom": {"In": [[8.314, 6.643, 7.059], [10.167, 10.343, 2.44], [0.997, 9.249, 7.504], [7.375, 9.286, 1.353], [7.242, 4.677, 3.093], [1.122, 2.397, 0.42], [0.415, 5.785, 8.413], [2.484, 1.771, 3.906], [4.599, 3.549, 1.174], [1.823, 2.427, 7.527], [10.258, 4.567, 5.301], [9.756, 2.548, 2.865], [6.537, 9.461, 8.165], [3.97, 0.854, 9.82], [7.87, 1.661, 5.496], [7.632, 1.862, 10.837], [9.197, 7.399, 3.59], [1.797, 6.348, 0.424]], "O": [[8.464, 9.276, 3.094], [2.674, 9.11, 2.541], [2.071, 5.306, 9.524], [6.088, 5.047, 4.897], [1.203, 8.378, 9.513], [3.182, 1.646, 5.966], [3.412, 3.7, 4.137], [8.544, 3.344, 4.387], [7.827, 8.251, 9.446], [2.672, 10.205, 8.275], [5.606, 8.998, 4.511], [9.647, 1.794, 9.664], [6.6, 0.477, 4.265], [6.036, 5.135, 1.362], [1.664, 6.995, 7.148], [9.429, 5.407, 2.814], [5.06, 9.893, 9.518], [0.163, 3.908, 7.348], [7.633, 0.568, 1.571], [5.897, 2.903, 2.801], [5.372, 1.721, 0.39], [7.265, 3.253, 9.233], [1.451, 5.458, 4.954], [3.046, 4.111, 7.134], [0.638, 4.357, 1.186], [9.602, 0.815, 4.425], [5.701, 2.36, 5.923], [4.251, 7.376, 8.621], [3.426, 7.646, 0.394], [5.533, 4.747, 7.555], [7.637, 0.208, 9.288], [7.145, 6.844, 3.429], [6.112, 7.788, 0.381], [2.15, 8.006, 4.831], [10.696, 1.261, 1.558], [3.319, 5.179, 1.459], [9.927, 4.66, 9.713], [10.73, 6.839, 0.19], [4.788, 4.367, 9.896], [9.385, 9.53, 0.554], [8.296, 6.605, 0.568], [8.583, 3.401, 1.237], [0.554, 3.332, 3.879], [3.064, 10.474, 0.381], [8.849, 1.582, 7.355], [8.535, 4.568, 6.939], [0.504, 1.315, 6.436], [2.124, 2.034, 9.585], [3.868, 0.553, 2.867], [3.883, 6.239, 5.932], [5.025, 10.68, 6.379], [6.934, 5.841, 9.314], [4.296, 6.895, 3.401], [0.142, 8.577, 3.106], [10.067, 10.152, 8.625], [10.794, 9.705, 5.872], [1.576, 6.618, 2.572], [7.467, 10.24, 6.38], [1.108, 0.263, 3.989], [2.596, 2.723, 1.9], [9.628, 6.557, 5.432], [6.583, 7.62, 6.694], [4.604, 1.798, 8.17], [5.322, 9.9, 1.769], [9.935, 7.31, 8.243]], "Si": [[3.684, 10.137, 1.857], [0.082, 0.3, 5.271], [4.623, 1.331, 6.655], [7.238, 7.021, 10.359], [6.216, 10.183, 5.335], [9.096, 0.551, 8.673], [1.676, 8.093, 3.287], [2.285, 6.639, 5.69], [6.164, 4.423, 9.02]], "Sn": [[5.856, 0.976, 2.44], [4.814, 6.695, 1.564], [1.95, 4.622, 3.004], [9.661, 5.163, 0.798], [4.577, 4.12, 5.731], [10.048, 8.443, 9.952], [9.239, 3.389, 8.348], [3.713, 5.529, 8.405], [5.687, 7.059, 4.853], [3.306, 8.837, 9.621]]}}, "structure_relaxed_by_dft": {"cubic_cell_side_angstrom": 10.865, "positions_angstrom": {"In": [[8.293, 6.648, 7.069], [10.115, 10.336, 2.447], [0.942, 9.15, 7.443], [7.352, 9.241, 1.394], [7.236, 4.674, 3.073], [1.118, 2.384, 0.399], [0.405, 5.745, 8.413], [2.448, 1.77, 3.881], [4.582, 3.548, 1.187], [1.831, 2.388, 7.497], [10.239, 4.572, 5.283], [9.746, 2.557, 2.859], [6.523, 9.422, 8.151], [3.999, 0.888, 9.827], [7.845, 1.697, 5.473], [7.634, 1.848, 10.826], [9.176, 7.401, 3.606], [1.806, 6.409, 0.408]], "O": [[8.425, 9.275, 3.137], [2.656, 9.106, 2.538], [2.062, 5.277, 9.526], [6.09, 5.038, 4.875], [1.217, 8.349, 9.547], [3.183, 1.634, 5.919], [3.414, 3.708, 4.096], [8.537, 3.364, 4.383], [7.83, 8.193, 9.395], [2.626, 10.125, 8.154], [5.594, 8.98, 4.493], [9.635, 1.784, 9.638], [6.598, 0.481, 4.264], [6.015, 5.131, 1.358], [1.665, 6.955, 7.143], [9.436, 5.407, 2.834], [5.03, 9.891, 9.472], [0.163, 3.879, 7.329], [7.639, 0.566, 1.594], [5.894, 2.905, 2.815], [5.394, 1.728, 0.404], [7.25, 3.22, 9.213], [1.439, 5.453, 4.928], [3.027, 4.095, 7.097], [0.624, 4.327, 1.2], [9.56, 0.831, 4.402], [5.696, 2.357, 5.903], [4.243, 7.331, 8.625], [3.442, 7.69, 0.398], [5.519, 4.723, 7.534], [7.621, 0.186, 9.278], [7.124, 6.848, 3.397], [6.1, 7.781, 0.369], [2.12, 8.004, 4.834], [10.662, 1.26, 1.537], [3.305, 5.194, 1.433], [9.874, 4.646, 9.695], [10.694, 6.808, 0.17], [4.766, 4.328, 9.879], [9.348, 9.494, 0.571], [8.27, 6.59, 0.6], [8.54, 3.41, 1.254], [0.58, 3.306, 3.873], [3.045, 10.488, 0.381], [8.813, 1.574, 7.332], [8.508, 4.571, 6.931], [0.5, 1.287, 6.414], [2.131, 2.011, 9.55], [3.867, 0.561, 2.877], [3.879, 6.233, 5.902], [5.057, 10.649, 6.386], [6.923, 5.797, 9.311], [4.276, 6.888, 3.396], [0.12, 8.559, 3.08], [10.059, 10.119, 8.61], [10.692, 9.656, 5.831], [1.57, 6.622, 2.559], [7.49, 10.166, 6.372], [1.083, 0.238, 3.96], [2.601, 2.709, 1.868], [9.602, 6.555, 5.438], [6.543, 7.587, 6.688], [4.574, 1.806, 8.142], [5.307, 9.876, 1.76], [9.957, 7.324, 8.199]], "Si": [[3.669, 10.127, 1.852], [0.056, 0.28, 5.247], [4.616, 1.319, 6.629], [7.225, 6.99, 10.339], [6.239, 10.144, 5.327], [9.076, 0.539, 8.646], [1.656, 8.093, 3.284], [2.283, 6.624, 5.674], [6.144, 4.386, 8.998]], "Sn": [[5.851, 0.98, 2.447], [4.801, 6.696, 1.56], [1.944, 4.626, 2.979], [9.643, 5.152, 0.811], [4.571, 4.11, 5.699], [10.028, 8.429, 9.936], [9.216, 3.373, 8.32], [3.695, 5.489, 8.39], [5.676, 7.044, 4.84], [3.287, 8.832, 9.556]]}}, "run_times": ["r²SCAN response to a field in our DFT code, 4 runs (97 to 102 atoms): 25 to 30 s each on one H100."]}